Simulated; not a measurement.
{"molecule": "AlMe2(SiH3)", "what": "The cross section and rate for the ionisation of dimethyl(silyl)aluminium by electrons, with its polarisability, in the gas", "formula": "C2H9AlSi", "ligands": {"Me": "methyl", "SiH3": "silyl"}, "about": "Each species is calculated as one molecule in vacuum, in its lowest form found. Molecules are chosen to fill series, and some have never been made.", "series": ["The ions of MMe2(SiH3), in the gas", "The ions of Al(SiH3)X2, in the gas", "The ions of AlMe2X, in the gas", "The ions of AlMeₙ(SiH3), in the gas", "The ions of AlMe₃₋ₙ(SiH3)ₙ, in the gas"], "method": {"structure": "The lowest form found of the neutral, a singlet, from starts that the learned potential OrbMol-v2 proposed. It was relaxed in ωB97X-D3(BJ), in PySCF.", "cross_section": "The binary-encounter-Bethe (BEB) model of Kim and Rudd (Phys. Rev. A 50, 3954), a formula with no fitted constant, on the binding and kinetic energies of Hartree–Fock orbitals from PySCF 2.15.1. Those are in def2-TZVP. The level with the largest share (96%) of the orbital that ωB97X-D3(BJ)'s ion lacks is moved to ωB97M-V's vertical ionisation energy, as is any that lies above that, and the others keep Hartree–Fock's energies, which are often too deep. The rates depend strongly on those levels, so they're rougher than the peak. It's the total over all the ions that a collision gives, but leaves out excitation followed by autoionisation. Orbitals of like energies are listed together. Atoms beyond Ne have that basis uncontracted, and SBKJC core potentials, after Huo and Kim (Chem. Phys. Lett. 319, 576). Ionisation from those cores is left out.", "on_G₀W₀'s_levels": "The same sum, on ωB97X-D3(BJ)'s orbitals in that basis, with their binding energies from PySCF's G₀W₀ (density-fitted, by analytic continuation), and with no level moved. Each estimates a band of the photoelectron spectrum, without spin–orbit coupling, though beyond about 20 eV a real band often breaks up into satellites. Levels that DFT puts deeper than 40 eV only keep DFT's energies, and are marked so. A level's make-up is Löwdin's, in the free atoms' orbitals.", "dipole_and_polarisability": "ωB97M-V without its VV10 term, in PySCF, with all electrons in x2c-TZVPPall and diffuse functions. The polarisability is the electronic part alone, from the dipole in small static fields."}, "checks_against_measurements": ["On 13 measured peak cross sections of main-group molecules (etchants, CO2 and halides of Si, Ga, Ge and Sn), BEB on Hartree–Fock's levels is off by a mean of 1.54 Å² (20.6%), and it misses the limits that were set beforehand (20% in values, 50% in their differences, and 85% of those with the right sign). Its mean signed error is -9.8%, and its largest is 3.71 Å². Its differences between related molecules are 38% off, and 10 of the 11 that are clearly not zero have the right sign. On those 13, BEB on G₀W₀'s levels is off by 22.7%, and misses the limits too. On 7 more (alcohols, oxides of nitrogen and C2H2), which are too few to judge, the two are off by 12.5% and 20.6%, or 16.1% and 19.5% with a rough value for SiMe4.", "The rates, and the cross sections away from the peak, aren't checked.", "On 240 measured photoelectron bands up to 20 eV, of 50 small closed-shell molecules with no metal (matched in order), G₀W₀ is off by a mean of 0.24 eV (1.6%) and at most 1.0 eV, which passes the limit of 3% that was set beforehand. On 58 measured first bands of closed shells, many with heavy atoms, G₀W₀ is off by a mean of 0.15 eV (1.3%) and at most 0.5 eV, which passes the limit of 3% that was set beforehand. Radicals' aren't checked.", "On 16 measured polarisabilities (of hydrides, halides, three metallocenes and OsO4), ωB97M-V is off by a mean of 0.31 Å³ (3.6%), which passes the limit of 6% that was set beforehand, as do its trends. It had no case like this one, so this counts as unchecked."], "vertical_ionisation_energy_eV": {"ωB97M-V": 9.18, "PBE0-D3(BJ)": 8.99, "r²SCAN-D4": 8.88, "B2GP-PLYP-D3(BJ)": 9.11, "CCSD(T)": 9.28}, "Hartree–Fock_orbitals_[binding_eV,kinetic_eV,electrons]": [[9.7, 16.7, 2, "moved to the ionisation energy"], [10.9, 26.9, 2], [12.7, 14.3, 4], [13.9, 17.3, 2], [14.5, 24.7, 6], [14.8, 24.1, 2], [19.1, 8.3, 2], [24.9, 31.7, 4], [304.6, 435.9, 4]], "BEB_cross_section_Å²": {"10 eV": 0.189, "12 eV": 0.781, "15 eV": 2.37, "20 eV": 5.95, "30 eV": 10.5, "50 eV": 13.5, "70 eV": 13.8, "100 eV": 12.9, "200 eV": 9.67, "500 eV": 5.43, "1000 eV": 3.23}, "its_peak": {"eV": 63, "Å²": 13.8}, "BEB_rate_coefficient_for_Maxwellian_electrons_m³_per_s": {"kT = 2 eV": {"value": 4.4e-16, "with_the_methods'_highest_and_lowest_ionisation_energies": [4.2e-16, 5e-16]}, "kT = 3 eV": {"value": 3.4e-15, "with_the_methods'_highest_and_lowest_ionisation_energies": [3.3e-15, 3.7e-15]}, "kT = 5 eV": {"value": 2.1e-14, "with_the_methods'_highest_and_lowest_ionisation_energies": [2.1e-14, 2.2e-14]}, "kT = 10 eV": {"value": 1.1e-13, "with_the_methods'_highest_and_lowest_ionisation_energies": [1.1e-13, 1.1e-13]}}, "on_G₀W₀'s_levels": {"G₀W₀_levels_[binding_eV,kinetic_eV,electrons,make-up]": [[9.5, 17.5, 2, "41% Si 3p, 20% C 2p"], [10.4, 27.6, 2, "75% C 2p"], [12.2, 14.4, 4, "57% H 1s, 38% Si 3p"], [13.2, 16.9, 2, "50% C 2p, 26% Al 3s"], [13.9, 25.2, 6, "58% C 2p, 37% H 1s"], [14.1, 24.4, 2, "60% C 2p, 36% H 1s"], [17.5, 8.3, 2, "49% Si 3s, 38% H 1s"], [21.9, 32.5, 4, "51% C 2s, 38% H 1s"], [278.7, 435.5, 4, "99% C 1s", "DFT's"]], "BEB_cross_section_Å²": {"10 eV": 0.114, "12 eV": 0.761, "15 eV": 2.8, "20 eV": 6.7, "30 eV": 11.6, "50 eV": 14.7, "70 eV": 14.8, "100 eV": 13.8, "200 eV": 10.3, "500 eV": 5.76, "1000 eV": 3.42}, "its_peak": {"eV": 61, "Å²": 14.9}, "BEB_rate_coefficient_for_Maxwellian_electrons_m³_per_s": {"kT = 2 eV": 4.6e-16, "kT = 3 eV": 3.7e-15, "kT = 5 eV": 2.4e-14, "kT = 10 eV": 1.2e-13}, "agreement": "Its first level, at 9.45 eV, is 3% above ωB97M-V's vertical ionisation energy. Its peak is 8% above that on Hartree–Fock's levels, and its rate at kT = 3 eV is 10% above theirs."}, "in_ωB97M-V": {"dipole_moment_D": 1.34, "mean_polarisability_Å³": 13.1}, "atoms_in_ωB97X-D3(BJ)_Å": "Al 0.000 0.000 0.000; C 1.194 0.596 -1.428; H 0.926 0.207 -2.423; H 2.239 0.304 -1.219; H 1.191 1.699 -1.492; C 0.448 0.423 1.854; H 0.541 1.516 1.991; H -0.290 0.057 2.585; H 1.430 -0.003 2.124; Si -2.021 -1.264 -0.561; H -3.004 -1.353 0.558; H -1.677 -2.669 -0.939; H -2.743 -0.684 -1.733", "run_times": ["ωB97X-D3(BJ) relaxations of a neutral species, with its vibrations, and its single points in four functionals and with spin–orbit coupling, and its ions at that structure, its Hartree–Fock orbitals and its dipole in small fields, in PySCF (13 atoms): 394 s on 4 vCPUs (AMD EPYC).", "ωB97X-D3(BJ) single points of a neutral and its cation, with the neutral's Hartree–Fock orbitals and G0W0 levels, in PySCF (13 atoms): 84 s on 4 vCPUs (Intel Xeon)."]}